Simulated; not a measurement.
{"formula": "CrCoGe", "space_group": "P6_3/mmc", "property": "magnetic moments under pressure", "method": {"name": "r²SCAN, from cells of slightly less and more volume with the shape and atoms relaxed, at 0 K", "program": "dft", "known_error": "In our tests of r²SCAN on three strongly magnetic metals, the net moment's fall with pressure was within 12% of the measured one in two of them, but three times too small in YFe₂, and in 29 crystals whose d ln m/d ln V was 1 or more, another meta-GGA found no magnetic order in half, and typically differed by a factor of two in the rest."}, "notes": ["r²SCAN can give V, Cr or Mn moments that are too large, or that the real metal lacks, and may then make it far too soft. In one test, on ten metals in which a third or more of the atoms were of those elements and had at least 1 μB, three bulk moduli were 24 to 43% below the measured ones, and the rest within 18%.", "The remaining notes are on the crystal's structure and ground state.", "A real form can lie above another if it is made at high pressure or temperature. DFT can also misrank two forms, as r²SCAN puts rutile above anatase, and hcp Co above bcc.", "r²SCAN puts the magnetic metals Cr, Fe and Co too low in energy beside many of their compounds, so one that has been made can seem unstable, most of all where that element is among its competing phases.", "r²SCAN can give a metal moments that are too large, or that the real one lacks, and can choose the wrong order.", "r²SCAN's large moments on Cr made several metals' volumes over 5% too large in our tests."], "values": {"log_moment_slope_with_log_volume": 1.1, "hydrostatic_bulk_modulus_GPa": 160}, "structure": {"cell": {"a": 4.096, "c": 5.154}, "sites": [["Cr", "2a", 0, 0, 0], ["Co", "2c", "1/3", "2/3", 0.25], ["Ge", "2d", "1/3", "2/3", 0.75]], "relaxed_in": "r²SCAN", "starting_structure": "a measured one from the Crystallography Open Database"}, "ground_state": {"method": "r²SCAN", "program": "dft", "energy_above_hull_meV_per_atom": 41, "magnetic_order": "antiferromagnetic"}, "notes_on_the_results": {"notes": ["With 2% less and more volume (steps of 0.02 in ln V), and the shape and atoms relaxed, in the same magnetic order, the pressure changes by +3.36 and −3.03 GPa, which is a bulk modulus of 160 GPa. Each 1% of volume changes a by 0.25% and c by 0.50%.", "The integral of the spin density's size, which is 1.20 μB per atom, changes by −2.22% when squeezed and by +2.17% when stretched, so d ln m/d ln V is 1.10.", "The remaining notes are on the crystal's structure and ground state.", "The crystal lies 41 meV per atom above another structure of this formula, one built by analogy in space group Pnma."]}, "run_times": {"this_property": ["r²SCAN relaxation in a fixed cell, 5 runs (6 atoms, 1,440 k-points, spin-polarised, 1 step): 11 to 14 s each on 16 vCPUs (AMD EPYC), summing to 64 s."]}}